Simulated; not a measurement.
{"formula": "LaCu2Zn10", "space_group": "Fmmm", "property": "electric field gradients and quadrupole couplings", "method": {"name": "r²SCAN", "program": "dft", "known_error": "In our tests on 74 crystals, 83 quadrupole couplings of various elements lay typically 10% from the measured ones, and within 25% four times in five, though small ones can be far off."}, "notes": ["The gradients are for atoms at rest. Vzz is the tensor's principal value of largest size. A coupling is the size of eQVzz/h, for the isotope's tabulated quadrupole moment Q (Stone, IAEA, INDC(NDS)-0833, 2021). A site's number counts its element's sites in the structure's order."], "caution": "Some of these results are doubtful; see the notes after them.", "values": {"sites": {"La": {"Vzz_1e21_V_per_m2": 7.12, "asymmetry": 0.63, "isotope": "139La", "quadrupole_coupling_size_MHz": 35.5, "highest_NQR_line_MHz": 7.28}, "Cu": {"Vzz_1e21_V_per_m2": -1.51, "asymmetry": 0.49, "Vzz_axis": "at 13° to its shortest bond (to Cu)", "isotope": "63Cu", "quadrupole_coupling_size_MHz": 8.04, "highest_NQR_line_MHz": 4.17}, "Zn1": {"Vzz_1e21_V_per_m2": -1.67, "asymmetry": 0.88, "isotope": "67Zn", "quadrupole_coupling_size_MHz": 4.92, "highest_NQR_line_MHz": 1.33}, "Zn2": {"Vzz_1e21_V_per_m2": 2.2, "asymmetry": 0.53, "isotope": "67Zn", "quadrupole_coupling_size_MHz": 6.5, "highest_NQR_line_MHz": 1.86}, "Zn3": {"Vzz_1e21_V_per_m2": -2.43, "asymmetry": 0.99, "isotope": "67Zn", "quadrupole_coupling_size_MHz": 7.16, "highest_NQR_line_MHz": 1.9}}}, "structure": {"cell": {"a": 4.956, "b": 12.702, "c": 12.616}, "sites": [["La", "4a", 0, 0, 0], ["Cu", "8e", 0.25, 0.25, 0], ["Zn", "8d", 0.25, 0, 0.25], ["Zn", "16m", 0, 0.1174, 0.3892], ["Zn", "16m", 0, 0.1805, 0.1739]], "relaxed_in": "r²SCAN", "starting_structure": "a calculated one from the Alexandria database"}, "ground_state": {"method": "r²SCAN", "program": "dft", "energy_above_hull_meV_per_atom": 60, "magnetic_order": "none"}, "notes_on_the_results": {"notes": ["By Löwdin's projections, Cu's d orbitals hold 9.80 electrons, and dxy + dx²−y² − (dxz + dyz)/2 − dz² is +0.01, with z along the axis of Vzz. These counts move charge from anions to cations, so they compare only between sites with like neighbours, and to about 0.03 electron. A positive imbalance makes Vzz more positive, but uneven p orbitals, which aren't counted, often outweigh it.", "At La, Zn1, Zn2 and Zn3, a coarser mesh of k-points may change the gradient by up to a quarter, or by 0.04 × 10²¹ V/m² where it is small.", "Where the asymmetry is near 1, Vzz's sign and axis say little."]}, "run_times": {"this_property": ["r²SCAN single point with electric field gradients, 2 runs (13 atoms): 11 s (500 k-points) and 16 s (1,029 k-points) on 16 vCPUs (AMD EPYC).", "r²SCAN single point (13 atoms, 500 k-points): 23 s on 16 vCPUs (Intel Xeon).", "Together these used 13 vCPU-minutes."]}}